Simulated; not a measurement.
{"formula": "YbSi3", "space_group": "I4/mmm", "property": "electric field gradients and quadrupole couplings", "method": {"name": "r²SCAN", "program": "dft", "known_error": "In our tests on 74 crystals, 83 quadrupole couplings of various elements lay typically 10% from the measured ones, and within 25% four times in five, though small ones can be far off."}, "notes": ["The gradients are for atoms at rest. Vzz is the tensor's principal value of largest size. A site's number counts its element's sites in the structure's order.", "Spin–orbit coupling is left out, which can move the gradients at and beside Yb. In our tests it moved some heavy elements' by next to nothing, and Bi's in Bi₂Se₃ by over half.", "The remaining notes are on the crystal's structure and ground state.", "r²SCAN binds trivalent Yb too weakly, by about 0.6 eV for each Yb atom beyond its usual error, and divalent YbCl₂ by 0.4, in our tests against measurement. It also puts Yb's filled 4f levels too high, which narrows the gap of a compound of divalent Yb or closes it."], "caution": "Some of these results are doubtful; see the notes after them.", "values": {"sites": {"Yb1": {"Vzz_1e21_V_per_m2": null}, "Yb2": {"Vzz_1e21_V_per_m2": null}, "Si1": {"Vzz_1e21_V_per_m2": 3.04, "asymmetry": 0.16, "Vzz_axis": "at right angles to c"}, "Si2": {"Vzz_1e21_V_per_m2": 1.45, "asymmetry": 0.72, "Vzz_axis": "at right angles to c"}}}, "structure": {"cell": {"a": 7.143, "c": 10.67}, "sites": [["Yb", "4d", 0, 0.5, 0.25], ["Yb", "4e", 0, 0, 0.1708], ["Si", "8i", 0.3283, 0, 0], ["Si", "16m", 0.1863, 0.1863, 0.3864]], "relaxed_in": "r²SCAN", "starting_structure": "a measured one from the Crystallography Open Database"}, "ground_state": {"method": "r²SCAN", "program": "dft", "energy_above_hull_meV_per_atom": 111, "magnetic_order": "none"}, "notes_on_the_results": {"notes": ["In 10²¹ V/m², Vzz comes out as −4.28 (asymmetry 0.00) at Yb1 and −5.68 (asymmetry 0.00) at Yb2. That isn't given as a value, since the f shell may be partly filled, and this calculation can't be relied on for which of its orbitals are filled.", "By Löwdin's projections, Si1's p orbital along the axis of Vzz holds 0.79 electrons, and the two across it 0.97 each on average; Si2's p orbital along the axis of Vzz holds 0.87 electrons, and the two across it 0.90 each on average. These counts move charge from anions to cations, so they compare only between sites with like neighbours, and to about 0.03 electron. In our tests an imbalance of under 0.2 electron followed the gradient poorly.", "The remaining notes are on the crystal's structure and ground state.", "Spin–orbit coupling takes the ground state's density of states at the Fermi level from 0.56 to 0.67 per eV per atom."]}, "run_times": {"this_property": ["r²SCAN single point with electric field gradients (16 atoms, 9×9×9 k-mesh): 17 s on 16 vCPUs (AMD EPYC).", "r²SCAN single point with electric field gradients (16 atoms, 7×7×7 k-mesh): 46 s on 4 vCPUs (AMD EPYC).", "r²SCAN single point (16 atoms, 7×7×7 k-mesh): 30 s on 4 vCPUs (AMD EPYC).", "Together these used 9.6 vCPU-minutes."]}}